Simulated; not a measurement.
{"formula": "YO(NO3)", "space_group": "Pcca", "property": "lattice thermal conductivity", "of": {"temperature_K": 300}, "method": {"name": "the phonons' Boltzmann equation with three-phonon, four-phonon and isotope scattering, and wave-like tunnelling between branches, on forces from r²SCAN+rVV10", "program": "The DFT code, and phono3py 4.13, with our own scripts for the force constants, the four-phonon rates and the isotopes' scattering", "known_error": "In our test of r²SCAN+rVV10 near 300 K on 14 crystals of layers or chains, and none of molecules, it was typically a factor of 1.4 from the measured value, and mostly too high. Our first tests had four-phonon rates from the quartic constants alone. With this record's method, on r²SCAN's or r²SCAN+rVV10's forces from the DFT code, 68 crystals' conductivities near 300 K lay a median of 12% above their measured values, and missed them by a factor of 1.3 on average. Most of those have no molecular ion."}, "notes": ["The crystal is taken as perfectly ordered, and any mixing of its elements on one kind of site, as in a solid solution, would usually lower the conductivity, and greatly if their masses differ widely.", "The conductivity is a mean over directions, for the perfect lattice as it is at 0 K, whether or not that survives to this temperature.", "The force constants were fitted to the forces in 58 randomly displaced supercells, with Born charges found by perturbation theory with r²SCAN.", "Across weak bonds the value is the least sure: in three layered crystals, other random supercells moved it by 11 to 24%, and the ratio of the best direction to the worst by up to 37%.", "The strongest bonds set the cubic forces' share, which says little of a loosely held atom.", "The carriers' medians are weighted by the heat that each mode carries, and that of the free path needn't be the product of the other two. These medians follow whichever modes still carry the heat, so more scattering can raise them.", "The carriers' speed along a direction is only its part that way, and the figures that name no direction are of the mean.", "Branches are counted from the lowest at each wavevector.", "The phonons' mesh has 245 wavevectors, and a listed mode's share of the heat is that of all its equivalent wavevectors together. The modes nearest Γ also stand for the longer waves that the mesh misses, so their shares, and those of the lowest frequencies, depend on the mesh.", "Tunnelling between branches is in the conductivity, and is left out of the shares of the heat and of the medians.", "An element's sites are numbered in the order in which the structure lists them.", "Wavevectors q are in the reciprocal axes of the conventional cell.", "The remaining notes are on the crystal's structure and ground state.", "The gap in r²SCAN+rVV10 is typically 20 to 30% too narrow, by our tests."], "caution": "The crystal's structure or ground state is in some doubt; see the notes after the results.", "values": {"conductivity_W_per_m_K": 3.7, "conductivity_by_axis_W_per_m_K": {"a": 4.8, "b": 1.1, "c": 5.1}, "isotopically_pure_conductivity_W_per_m_K": 3.7, "conductivity_in_100_nm_grains_W_per_m_K": 3.3, "conductivity_by_axis_within_one_100_nm_grain_W_per_m_K": {"a": 4.3, "b": 0.97, "c": 4.6}, "frequency_below_which_heat_is_carried_in_100_nm_grains_cm-1": {"50%": 109, "90%": 462}, "percent_of_heat_by_the_lowest_three_branches_in_100_nm_grains": 43, "lattice_thermal_diffusivity_mm2_per_s": 1.5, "isochoric_heat_capacity_MJ_per_m3_K": 2.4, "heat_carriers": {"median_free_path_nm": 6.8, "median_speed_km_per_s": 2.9, "median_lifetime_ps": 2.6, "percent_of_heat_capacity_that_carries_half_the_heat": 3.7}, "heat_carriers_along_the_best_direction": {"median_speed_km_per_s": 2.4, "median_lifetime_ps": 2.4, "percent_of_heat_capacity_that_carries_half_the_heat": 3.0}, "heat_carriers_along_the_worst_direction": {"median_speed_km_per_s": 1.5, "median_lifetime_ps": 5.3, "percent_of_heat_capacity_that_carries_half_the_heat": 0.35}, "frequency_below_which_heat_is_carried_cm-1": {"50%": 101, "90%": 451}, "percent_of_heat_by_frequency_cm-1": {"0 to 50": 15, "50 to 100": 34, "100 to 150": 15, "150 to 200": 10, "200 to 250": 5, "250 to 300": 1, "300 to 350": 1, "350 to 400": 5, "400 to 450": 4, "450 to 500": 6, "over 500": 4}, "percent_of_heat_by_branch": {"1": 16, "2": 17, "3": 15, "4": 5, "5": 3, "6": 1, "7 to 72": 42}, "modes_that_carry_the_most_heat": [{"branch": 3, "at": "q = (0, 0, 1/7)", "equivalent_wavevectors": 2, "frequency_cm-1": 56, "speed_km_per_s": 6.0, "lifetime_ps": 9.5, "percent_of_heat": 2.5}, {"branch": 3, "at": "q = (1/7, 0, 0)", "equivalent_wavevectors": 2, "frequency_cm-1": 56, "speed_km_per_s": 6.0, "lifetime_ps": 8.8, "percent_of_heat": 2.3}, {"branch": 3, "at": "q = (0, 1/5, 1/7)", "equivalent_wavevectors": 4, "frequency_cm-1": 60, "speed_km_per_s": 5.2, "lifetime_ps": 6.2, "percent_of_heat": 2.0}, {"branch": 2, "at": "q = (1/7, 1/5, 1/7)", "equivalent_wavevectors": 8, "frequency_cm-1": 53, "speed_km_per_s": 3.5, "lifetime_ps": 6.7, "percent_of_heat": 1.8}, {"branch": 3, "at": "q = (0, 1/5, 0)", "equivalent_wavevectors": 2, "frequency_cm-1": 31, "speed_km_per_s": 3.9, "lifetime_ps": 17, "percent_of_heat": 1.5}, {"branch": 2, "at": "q = (1/7, 0, 0)", "equivalent_wavevectors": 2, "frequency_cm-1": 32, "speed_km_per_s": 3.6, "lifetime_ps": 15, "percent_of_heat": 1.4}, {"branch": 2, "at": "q = (1/7, 0, 1/7)", "equivalent_wavevectors": 4, "frequency_cm-1": 48, "speed_km_per_s": 3.7, "lifetime_ps": 8.3, "percent_of_heat": 1.4}, {"branch": 3, "at": "q = (1/7, 1/5, 0)", "equivalent_wavevectors": 4, "frequency_cm-1": 63, "speed_km_per_s": 5.1, "lifetime_ps": 4.4, "percent_of_heat": 1.4}], "heat_capacity_weighted_anharmonic_linewidth_percent_of_frequency": 1.8, "cubic_forces_at_classical_thermal_displacements_percent_of_harmonic": 13, "four_phonon_percent_of_heat_carrying_phonons_scattering": 10, "tunnelling_percent_of_conductivity": 10}, "structure": {"cell": {"a": 5.449, "b": 9.185, "c": 5.45}, "sites": [["Y", "4c", 0, 0.1228, 0.25], ["N", "4c", 0, 0.6434, 0.25], ["O", "4c", 0, 0.5136, 0.25], ["O", "4d", 0.25, 0, 0.0105], ["O", "8f", 0.1404, 0.2823, 0.8926]], "relaxed_in": "r²SCAN+rVV10", "starting_structure": "a calculated one from the Materials Project"}, "ground_state": {"method": "r²SCAN+rVV10", "program": "dft", "energy_above_hull_meV_per_atom": 0, "magnetic_order": "none"}, "notes_on_the_results": {"notes": ["The isotopes' scattering is by Tamura's formula, with each atom's density of modes from our own sum over 13,888 wavevectors, in place of phono3py's widths.", "The four-phonon rates are our own sum of the golden rule. Beside the quartic constants, their amplitude has the cubic ones in second order, which cancel much of the quartic term where stiff bonds swing.", "Resonances, which the three-phonon rates already count, are subtracted from the four-phonon ones, and a rate that then falls below zero is set to zero.", "The conductivity would be 12% higher without four-phonon scattering, and 1% lower in the relaxation-time approximation.", "Our own correction for the longest sound waves, which phono3py's mesh samples poorly, gives 9% of the conductivity.", "The grains' walls are taken to scatter every phonon. The conductivity in grains includes 0.39 W/(m K) of tunnelling, which was calculated again with the walls' scattering added to the modes' widths. The values by axis within one grain include tunnelling.", "Tunnelling isn't calculated again for the mean values without four-phonon scattering and with one isotope of each element, but is held at 0.38 W/(m K).", "By the fitted force constants, the lowest optical mode at Γ is 62 cm⁻¹, with 86% of its kinetic energy on O (84% on O1); and the lowest mode of the waves that double the cell, at q = (0, 1/2, 0), is 37 cm⁻¹, moving the atoms mostly along c, with 64% of its kinetic energy on Y and 32% on O (17% on O3 and 11% on O2). Under 40 cm⁻¹ the fit can be off by tens of cm⁻¹, and can hide a weak instability. A mode can be low because its atoms are heavy, so these shares needn't show which atom is held most loosely.", "A separate calculation of its harmonic spectrum, by frozen waves, found no imaginary mode at its own wavevectors.", "The remaining notes are on the crystal's structure and ground state.", "Only estimates put some other structures of this formula higher, so one may still be lower. They rest partly on a stored DFT result in the DFT code's r²SCAN, shifted by a fit to the scale of the DFT code's r²SCAN+rVV10, and partly on a structure that a learned potential relaxed, and DFT didn't."]}, "run_times": {"this_property": ["Drawing of randomly displaced supercells: 2 s on 4 vCPUs (AMD EPYC).", "r²SCAN+rVV10 single point, 62 runs: from 6 s (72 atoms, 4 k-points) to 39 s (72 atoms, 12 k-points) on 16 vCPUs, summing to 12 min.", "r²SCAN DFPT permittivity and Born charges with their ground state (24 atoms, 36 k-points, further k-points of its own for the field's response): 14 s on 16 vCPUs (AMD EPYC).", "phono3py and our own script, phonon Boltzmann transport with three-phonon scattering and randomly sampled four-phonon processes, after a fit of force constants to given forces (24 atoms, 245 three-phonon q-points): 19 min on 16 vCPUs (AMD EPYC).", "Together these used 8.3 vCPU-hours."]}}